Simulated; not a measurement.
{"material": "amorphous Ge₂Sm₂O₇ on GaN", "family": "amorphous insulators on GaN and silicon carbide", "design": {"channel": "GaN", "host": "Sm", "guest": "Ge", "share": 0.5, "nitrogen": 0}, "what": "one cell of amorphous Ge₂Sm₂O₇", "formula": "Sm18Ge18O63", "method": "Quenched from the melt with the learned potential PET-MAD, which also gave the vibrations, and relaxed with its cell in r²SCAN (our DFT code). The gap with vibrations is from one snapshot, so its difference from the gap at rest is noisy. A gap is at Γ. It passes over one filled level for every 20 anions, and up to as many empty ones that are spread over fewer than ten atoms. The optical permittivity is from r²SCAN in VASP.", "check_against_measurements": {"summary": "Barriers for holes were compared with 18 photoemission values from three groups, mostly of simple oxides on GaN. A change of insulator within one group's values was 0.63 eV off, against 1.03 eV for predicting no change, but among the metal oxides alone it was hardly better than predicting no change. Barriers for electrons failed the same check (1.6 eV off, no better than no change), and oxynitrides, the interface's own dipole and the other properties are unchecked.", "properties": {"barrier for holes": {"bar": "missed, with an error in a change of 0.63 eV, where 0.5 was allowed and predicting no change gives 1.03", "least_change_taken_as_resolved": "0.65 eV"}}, "failed": {"barrier for electrons": "an error in a change of 1.63 eV, against a bar of 0.50 and 1.60 for predicting no change"}}, "known_limit": "Against 12 measured cases on GaN and SiC, ten of this method's conduction edges were within about 0.8 eV, as often high as low. MgO's was about 3 eV too low, and that of an oxide of Al and Ti 1.5 eV too high. So a change in the barrier for electrons between insulators was no better than predicting none. Where our DFT code holds a lanthanide's 4f shell in the core, it uses pslibrary's PAW files with an added f projector. That projector was set by agreement with VASP, so a repeat in VASP isn't wholly independent.", "caveats": ["The learned potential treated Sm as Y. DFT has Sm with its 4f shell in the core, so the edges leave out any 4f levels.", "By our own rule, a cell is partly crystallised if its cations' strongest Bragg peak is over half a perfect crystal's. Glassy ones have 0.15 to 0.4 of it, and some lie between.", "The hybrid's gaps of these glasses can miss those of real films by about 2 eV either way. Silica's is 9.9 eV against a measured 8.9 (Afanas'ev and Stesmans, 2000), and MgO's barriers on GaN are 2.3 eV for holes and 0.1 for electrons, against a measured 1.2 and 2.8 (Supardan and colleagues, 2019)."], "quench_ps": 13.8, "partly_crystallised": false, "density_g_cm3": 5.402, "optical_permittivity_zz": 3.229, "gap_ev": {"r2scan": 3.859, "hse06": 4.939, "dielectric_dependent_pbe0": 6.266, "dielectric_dependent_pbe0_with_vibrations": 6.008}, "cations": {"Ge": {"anions_around": 4.167, "median_bond_angstrom": 1.773}, "Sm": {"anions_around": 6.778, "median_bond_angstrom": 2.377}}, "largest_force_left_ev_angstrom": 0.044, "structure_from_learned_potential": {"lattice_angstrom": [[11.424, 0.0, 0.0], [0.0, 11.424, 0.0], [0.0, 0.0, 11.424]], "sites_fractional": [["O", 0.0999, 0.0091, 0.8788], ["Ge", 0.2703, 0.7883, 0.601], ["Ge", 0.7302, 0.0933, 0.8361], ["O", 0.2114, 0.9408, 0.1034], ["O", 0.202, 0.7713, 0.927], ["O", 0.7048, 0.3322, 0.1236], ["O", 0.3801, 0.078, 0.6864], ["Ge", 0.9521, 0.1052, 0.283], ["O", 0.2054, 0.1894, 0.5556], ["O", 0.9346, 0.6827, 0.5296], ["Sm", 0.1797, 0.06, 0.6974], ["O", 0.2746, 0.4393, 0.8868], ["O", 0.1589, 0.7543, 0.5054], ["O", 0.194, 0.383, 0.6641], ["O", 0.3656, 0.886, 0.5177], ["Ge", 0.9376, 0.5614, 0.4288], ["O", 0.7911, 0.7928, 0.3682], ["O", 0.97, 0.235, 0.6518], ["Sm", 0.3688, 0.0508, 0.1684], ["O", 0.8596, 0.4371, 0.4807], ["O", 0.0484, 0.3592, 0.8844], ["Ge", 0.4588, 0.9717, 0.6118], ["O", 0.087, 0.0242, 0.2796], ["O", 0.2397, 0.8784, 0.719], ["Sm", 0.7783, 0.3245, 0.3053], ["O", 0.6396, 0.5681, 0.3004], ["O", 0.9611, 0.2416, 0.355], ["O", 0.3131, 0.2118, 0.2455], ["Sm", 0.9337, 0.0383, 0.9742], ["Sm", 0.6814, 0.1315, 0.1047], ["Ge", 0.181, 0.3406, 0.815], ["Sm", 0.682, 0.9837, 0.3778], ["O", 0.6799, 0.9497, 0.1794], ["O", 0.3004, 0.8187, 0.2977], ["O", 0.7717, 0.1212, 0.5427], ["O", 0.5639, 0.6351, 0.7882], ["O", 0.4323, 0.2382, 0.478], ["Ge", 0.8703, 0.6351, 0.6691], ["O", 0.6999, 0.1594, 0.2936], ["O", 0.5812, 0.8046, 0.9679], ["O", 0.4055, 0.6165, 0.3532], ["Sm", 0.4553, 0.4813, 0.8289], ["Ge", 0.7079, 0.4525, 0.5542], ["O", 0.562, 0.7965, 0.4292], ["Sm", 0.7041, 0.6599, 0.9131], ["Sm", 0.2117, 0.6518, 0.3356], ["Ge", 0.8993, 0.1002, 0.6189], ["O", 0.5439, 0.5182, 0.5356], ["Sm", 0.5561, 0.7058, 0.6058], ["Sm", 0.1982, 0.591, 0.9796], ["O", 0.7696, 0.471, 0.9147], ["Ge", 0.6581, 0.3995, 0.9958], ["O", 0.3807, 0.6251, 0.9571], ["O", 0.502, 0.7735, 0.1909], ["Sm", 0.4345, 0.1582, 0.8652], ["Sm", 0.0709, 0.3283, 0.5056], ["O", 0.6014, 0.1202, 0.7646], ["O", 0.8272, 0.7271, 0.7782], ["O", 0.3504, 0.9692, 0.9244], ["O", 0.0659, 0.7798, 0.2801], ["Sm", 0.5978, 0.2146, 0.5853], ["Ge", 0.5176, 0.5172, 0.3851], ["O", 0.7109, 0.3616, 0.6754], ["Sm", 0.8783, 0.3573, 0.7964], ["O", 0.8588, 0.0452, 0.7617], ["Ge", 0.0849, 0.8987, 0.1858], ["O", 0.732, 0.7145, 0.1288], ["Sm", 0.4403, 0.5938, 0.1426], ["Ge", 0.3679, 0.3002, 0.3507], ["O", 0.7412, 0.9996, 0.9569], ["Ge", 0.4436, 0.8378, 0.3399], ["Ge", 0.2047, 0.9215, 0.9459], ["Ge", 0.6229, 0.8302, 0.1114], ["O", 0.8718, 0.5766, 0.2897], ["O", 0.4277, 0.3218, 0.6928], ["O", 0.7898, 0.2162, 0.9114], ["O", 0.2719, 0.3807, 0.4475], ["Ge", 0.3167, 0.2964, 0.5856], ["O", 0.4663, 0.4054, 0.2873], ["O", 0.2469, 0.5804, 0.1563], ["Sm", 0.4129, 0.7876, 0.8519], ["O", 0.5473, 0.3298, 0.9116], ["O", 0.6535, 0.3565, 0.4445], ["O", 0.9834, 0.8915, 0.0751], ["O", 0.5662, 0.0335, 0.5274], ["Ge", 0.753, 0.6775, 0.2796], ["O", 0.521, 0.8685, 0.7072], ["O", 0.7335, 0.6019, 0.5947], ["O", 0.364, 0.6824, 0.6638], ["O", 0.9468, 0.5122, 0.7045], ["O", 0.4966, 0.1205, 0.0494], ["O", 0.0779, 0.5121, 0.412], ["O", 0.2423, 0.2009, 0.8289], ["Sm", 0.9862, 0.8585, 0.4436], ["O", 0.48, 0.9838, 0.3026], ["O", 0.8795, 0.9983, 0.3635], ["O", 0.9006, 0.132, 0.1406], ["O", 0.0111, 0.9994, 0.5826], ["O", 0.5778, 0.5295, 0.0224]]}, "structure_after_r2scan": {"lattice_angstrom": [[11.708, -0.018, -0.369], [-0.018, 11.7, -0.052], [-0.369, -0.052, 11.28]], "sites_fractional": [["O", 0.0977, 0.9925, 0.8777], ["Ge", 0.2727, 0.7874, 0.6063], ["Ge", 0.7345, 0.1034, 0.8264], ["O", 0.1874, 0.9324, 0.1074], ["O", 0.1745, 0.752, 0.9352], ["O", 0.7141, 0.3367, 0.1202], ["O", 0.3798, 0.0687, 0.6944], ["Ge", 0.9485, 0.0891, 0.2865], ["O", 0.2092, 0.1899, 0.5514], ["O", 0.9433, 0.6769, 0.5354], ["Sm", 0.179, 0.0548, 0.6994], ["O", 0.3134, 0.4158, 0.8931], ["O", 0.1611, 0.7512, 0.5082], ["O", 0.2063, 0.3849, 0.6617], ["O", 0.3675, 0.8785, 0.5264], ["Ge", 0.9346, 0.5567, 0.4366], ["O", 0.787, 0.7916, 0.3853], ["O", 0.9771, 0.2316, 0.6612], ["Sm", 0.3523, 0.0606, 0.1401], ["O", 0.8651, 0.4332, 0.4921], ["O", 0.0841, 0.3972, 0.8834], ["Ge", 0.4608, 0.9732, 0.6161], ["O", 0.07, 0.9944, 0.2923], ["O", 0.2454, 0.8715, 0.729], ["Sm", 0.7862, 0.319, 0.3083], ["O", 0.6167, 0.5858, 0.3105], ["O", 0.9644, 0.224, 0.3586], ["O", 0.2999, 0.2282, 0.2207], ["Sm", 0.9314, 0.0228, 0.9709], ["Sm", 0.6768, 0.1349, 0.095], ["Ge", 0.2012, 0.3434, 0.814], ["Sm", 0.6748, 0.9887, 0.3834], ["O", 0.6673, 0.9555, 0.1794], ["O", 0.3034, 0.7925, 0.2984], ["O", 0.7721, 0.1356, 0.536], ["O", 0.5781, 0.6484, 0.7826], ["O", 0.4242, 0.2491, 0.4617], ["Ge", 0.8726, 0.6453, 0.6709], ["O", 0.6864, 0.1659, 0.2936], ["O", 0.5908, 0.8102, 0.9678], ["O", 0.4169, 0.6074, 0.4098], ["Sm", 0.4697, 0.4942, 0.8118], ["Ge", 0.7168, 0.4592, 0.5624], ["O", 0.5602, 0.817, 0.4155], ["Sm", 0.7198, 0.6734, 0.9145], ["Sm", 0.2215, 0.6293, 0.3466], ["Ge", 0.8988, 0.1053, 0.6175], ["O", 0.5546, 0.5019, 0.5647], ["Sm", 0.5393, 0.7072, 0.5845], ["Sm", 0.2028, 0.5685, 0.9723], ["O", 0.7861, 0.4793, 0.9249], ["Ge", 0.6726, 0.4112, 0.9922], ["O", 0.3844, 0.6248, 0.9483], ["O", 0.4918, 0.7795, 0.1795], ["Sm", 0.4404, 0.1888, 0.8529], ["Sm", 0.0666, 0.325, 0.5056], ["O", 0.6046, 0.1347, 0.7562], ["O", 0.8371, 0.7416, 0.7755], ["O", 0.3364, 0.9478, 0.9505], ["O", 0.0662, 0.76, 0.2797], ["Sm", 0.5964, 0.2257, 0.5749], ["Ge", 0.5249, 0.5014, 0.4041], ["O", 0.7292, 0.3601, 0.6741], ["Sm", 0.8962, 0.3639, 0.8086], ["O", 0.8518, 0.0452, 0.7525], ["Ge", 0.0739, 0.8763, 0.1861], ["O", 0.7192, 0.7173, 0.1471], ["Sm", 0.453, 0.5884, 0.1425], ["Ge", 0.3543, 0.3116, 0.3335], ["O", 0.7356, 0.0069, 0.9441], ["Ge", 0.4386, 0.8445, 0.3215], ["Ge", 0.1938, 0.897, 0.9491], ["Ge", 0.6176, 0.831, 0.1176], ["O", 0.8499, 0.5732, 0.3031], ["O", 0.4292, 0.3175, 0.6824], ["O", 0.8045, 0.217, 0.9068], ["O", 0.2622, 0.3828, 0.4347], ["Ge", 0.3156, 0.2976, 0.5722], ["O", 0.4551, 0.4152, 0.2861], ["O", 0.2632, 0.5633, 0.1588], ["Sm", 0.421, 0.7928, 0.8533], ["O", 0.5711, 0.3396, 0.8961], ["O", 0.6515, 0.3863, 0.4302], ["O", 0.9611, 0.8736, 0.0799], ["O", 0.5533, 0.0424, 0.5279], ["Ge", 0.739, 0.6775, 0.2989], ["O", 0.5295, 0.8699, 0.7058], ["O", 0.7398, 0.6085, 0.5848], ["O", 0.3641, 0.6808, 0.6704], ["O", 0.9407, 0.5243, 0.7179], ["O", 0.4902, 0.1323, 0.0374], ["O", 0.067, 0.5058, 0.4093], ["O", 0.236, 0.1992, 0.8295], ["Sm", 0.9841, 0.8531, 0.4413], ["O", 0.4563, 0.9888, 0.287], ["O", 0.8679, 0.9969, 0.3664], ["O", 0.8967, 0.1208, 0.1423], ["O", 0.0052, 0.0059, 0.5815], ["O", 0.5883, 0.5341, 0.0134]]}, "run_times": ["r²SCAN and HSE06 on the channel's crystal in our DFT code (4 atoms): 11 s on 16 vCPUs (Intel Xeon).", "melt, quench and vibrations of the glass with PET-MAD, 6 runs (99 atoms): 1,603 to 1,769 s each on 4 vCPUs (AMD EPYC).", "r²SCAN relaxation of the glass in our DFT code, 6 runs (99 atoms): 178 to 341 s each on 16 vCPUs (AMD EPYC, Intel Xeon).", "levels of the glass in our DFT code, once with HSE06 and twice with dielectric-dependent PBE0, 6 runs (99 atoms): 287 to 642 s each on 16 vCPUs (AMD EPYC, Intel Xeon).", "melt and quench of the insulator on the channel with PET-MAD, 10 runs (287 atoms): 807 to 1,542 s each on 16 vCPUs (AMD EPYC, Intel Xeon).", "r²SCAN relaxation of the stack in our DFT code, 10 runs (377 atoms): 390 to 853 s each on 16 vCPUs (AMD EPYC, Intel Xeon)."]}